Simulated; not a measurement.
{"fragment": "CH2N", "formula": "CH2N", "face": "Pt(111)", "about": "Part of a network of reactions for the thermal atomic layer deposition of Pt on itself. The slab was cut from the crystal at rev-vdW-DF2's lattice (a = 3.954 Å), and is 6.8 Å thick, with its lowest 50% of atoms held. In rev-vdW-DF2's tests of this slab with Cl, CO and an adatom, a finer k-mesh than the energies' moved an energy of adsorption by up to 0.02 eV (1.5%), a wider cell (where the site was the same) by 0.03 eV (1.7%), and more held layers by 0.04 eV (2.7%), where the percentages are of those energies' mean size.", "method": "Plane-wave PAW DFT. rev-vdW-DF2 made the structures and vibrations, from starts that learned potentials proposed, and r²SCAN+rVV10, optB88-vdW and RPBE are single points on those structures. optB88-vdW is close kin to rev-vdW-DF2, so their agreement shows little, and RPBE has no dispersion, so it binds large fragments too weakly. A star marks what is adsorbed. Each fragment is alone in its cell on a clean face, where a film that grows is crowded and rough. Energies are electronic, with no zero-point energy unless they say so. The slab is Pt76, with its lowest 38 atoms held, in a cell of 1.29 nm² by 22.5 Å, with a dipole correction. Its k-mesh is 2×2 shifted for structures and 3×3 shifted for energies, which are extrapolated from a Gaussian smearing of 0.2 eV. Each energy had a search for lower electronic states. rev-vdW-DF2's also tested for a magnet, and the other methods have spin only where it found one. Free molecules and solids were relaxed in rev-vdW-DF2 too, in cells and meshes of their own, and each method has one cutoff for them and the slab. Atoms count as bonded within 1.22 times the sum of their covalent radii plus 0.1 Å, and hollows of different stacking aren't told apart. Wavenumbers are with the slab held still, so by the reduced mass the stretch of a bond to one of its atoms is too low, by up to about half where that atom is much the lighter.", "search": "The learned potential PET-MAD relaxed 40 starts, which were made by docking it at random sites. It then tried 16 changes to the lowest. Another learned potential relaxed 96 more starts. DFT relaxed 3 of the proposed structures.", "known_errors": ["Against 9 binding energies of H, O and small molecules on Ru, Rh and Ir, derived from measurements, the mean absolute error was 0.33 eV (29% of the mean size) in rev-vdW-DF2, 0.49 (43%) in r²SCAN+rVV10, 0.33 (29%) in optB88-vdW and 0.29 (25%) in RPBE. In rev-vdW-DF2, all of them were too strong. RPBE's error is mostly that of NH₃ and two alkanes, which it binds too weakly or not at all. In rev-vdW-DF2, 7 differences between them of over 0.2 eV (0.61 on average) were 25% off, and 100% had the right sign. So rev-vdW-DF2 missed our pass mark (0.2 eV and 25%, with differences under 50% off and 85% right in sign). Trends between faces are barely tested. No measured case had a halogen, a precursor or a large ligand, or was on Mo or a compound.", "A random 75 early fragments were searched again, about three times as hard and from another seed. In rev-vdW-DF2 that found a state over 0.1 eV lower (3% of a mean formation energy) in 6 of them, by at most 0.8 eV. The larger ones among them had had about 50 to 65 starts on PET-MAD, where later ones have 112."], "formation_energy_eV": {"reaction": "CH4(g) + NH3(g) → CH2N* + 2.5 H2(g)", "rev-vdW-DF2": 1.45, "r²SCAN+rVV10": 1.39, "optB88-vdW": 1.5, "RPBE": 2.42, "range": "1.03 eV, 61% of their mean size (0.11 eV without RPBE)", "signs": "agree"}, "in_rev-vdW-DF2": {"bonded": "C to 1 Pt; N to 3 Pt", "bonds_to_the_slab_Å": {"C1–Pt(s)": [2.16], "N4–Pt(s)": [2.0, 2.0, 2.15]}, "own_bonds_Å": {"C1–H2": 1.09, "C1–H3": 1.09, "C1–N4": 1.37}, "bader_charge_e": -0.34, "bader_charges_e": {"C1": 0.39, "H2": 0.09, "H3": 0.09, "N4": -0.91}, "work_function_eV": {"clean": 5.95, "with_it": 5.48}, "d_band_centre_of_the_bonded_atoms_when_clean_eV": -2.18, "largest_move_of_a_slab_atom_Å": 0.22, "wavenumbers_cm-1": "209 278 332 390 508 699 937 1089 1223 1420 2996 3099", "poses_and_their_eV_above_it_on_the_structures_mesh": [["C to 1 Pt; N to 3 Pt", 0.0], ["N to 2 Pt", 0.3], ["C to 1 Pt; N to 2 Pt", 0.43]], "structure_Å": "C1 0.00 0.00 2.05; H2 -0.86 -0.41 2.58; H3 0.64 0.71 2.58; N4 0.58 -0.78 1.10; Pt(s) -0.55 0.74 0.09; Pt(s) -0.17 -2.34 0.08; Pt(s) 2.29 -0.51 0.08"}, "run_times": ["a search for a fragment's poses with the learned potential PET-MAD (80 atoms): 413 s on 16 vCPUs (Intel Xeon).", "relaxations with a learned potential, and not DFT (80 atoms): 9 s on one shared H100.", "rev-vdW-DF2 relaxation of a slab, 4 runs (76 to 80 atoms): 85 to 197 s each on 16 vCPUs (AMD EPYC, Intel Xeon).", "rev-vdW-DF2 single point on a slab, with a search for lower electronic states, 3 runs (76 to 80 atoms): 46 to 609 s each on 16 vCPUs (AMD EPYC, Intel Xeon).", "r²SCAN+rVV10 single point on a slab, with a search for lower electronic states, 2 runs (76 to 80 atoms): 208 to 482 s each on 16 vCPUs (AMD EPYC, Intel Xeon).", "optB88-vdW single point on a slab, with a search for lower electronic states, 2 runs (76 to 80 atoms): 71 to 86 s each on 16 vCPUs (AMD EPYC).", "RPBE single point on a slab, with a search for lower electronic states, 2 runs (76 to 80 atoms): 78 to 86 s each on 16 vCPUs (AMD EPYC).", "rev-vdW-DF2 force constants of an adsorbate by finite differences in the DFT code (80 atoms): 578 s on 16 vCPUs (AMD EPYC)."]}